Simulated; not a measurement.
{"material": "amorphous SiO₂/largely crystalline HfO₂ with an oxide layer of Ho, at 10.9×10¹⁴ cations/cm²", "family": "thinner and thicker dipole layers between amorphous silica and largely crystalline hafnia", "design": {"dopant": "Ho", "codopant": null, "share": 50, "cations": 12}, "added_cations_1e14_per_cm2": {"Ho": 10.88}, "method": "Learned potentials made this structure. NEP89 quenched the two films, and PET-MAD relaxed them, and then, with every mass set to 25 u, melted the middle of the stack at 5000 K, held it at 3200 K for 4.5 ps, cooled it to 1400 K in 9 ps and then to 100 K, and relaxed it. r²SCAN in our DFT code at 500 eV (PAW, Γ point, dipole correction) then relaxed it for up to 12 steps, towards 0.12 eV/Å. Atoms tagged 0 stayed where the potentials put them, and those tagged 2 moved as one body. The undoped stacks' and crystalline oxides' values were calculated beforehand in our DFT code, with the same PAW files. A threshold shift is the vacuum step of a blank, which is the same stack with a layer of HfO₂, less this stack's. The learned potential is poor for open 4f shells, so it melted Y in place of Ho, and only the DFT relaxation tells the two apart. There Ho is trivalent, with its 4f electrons held in the core, so their levels are left out of the gap. The blank's layer has as many cations as this one. What HSE06 adds to the blank is taken from a blank with eight. No cell was tested for whether bonds still join the silica to the hafnia.", "check_against_measurements": "At this dose the method failed its check. With La, Al and Y, mean shifts from the blank were 0.37 V off, where predicting no shift gives 0.29, though the three came out in the measured order. From the stack with no layer, which wasn't the check's zero, they were 0.20 V off. The measured values were interpolated or scaled from other doses, and the other elements and quantities are unchecked at this one. No measured shift was compared for Ho.", "limits": "There is no silicon channel, gate metal or fixed charge, and the layer was put at the interface by hand. The potentials have no explicit long-range electrostatics. PET-MAD's energies favour large dipoles more than r²SCAN's do, so it probably exaggerates differences between layers. The slab's free faces can set its gap. The melt's height is fixed by an assumed volume for each oxide, which the added thickness mostly repeats.", "note": "This is one small glass. Its step scatters from glass to glass by 0.6 to 1.2 V, depending on the layer, so only the mean of many is a prediction. A state's shares are as our DFT code divides it among the atoms, and another division would give other shares.", "caution": "Some of these results are doubtful; see the notes after them.", "zero_of_the_shifts": "The blank only adds HfO₂ to HfO₂, which should shift nothing, yet its vacuum step lies 0.41 ± 0.05 V from that of the stack with no layer, for an unknown cause. So the zero of these shifts is unsure by about that much, and those from the blank were mostly more negative than the measured ones.", "threshold_shift_of_all_cells_V": {"mean": -0.715, "standard_error": 0.075, "cells": 128, "mean_from_the_stack_with_no_layer": -0.305}, "r2SCAN": {"vacuum_step_hafnia_less_silica_eV": -0.63, "slab_gap_eV": 4.302, "highest_filled_state_shares": {"Si": 0.0, "O": 0.95, "Hf": 0.03, "Ho": 0.02}, "lowest_empty_state_shares": {"Si": 0.12, "O": 0.59, "Hf": 0.17, "Ho": 0.12}, "threshold_shift_V": -0.416, "largest_force_left_eV_per_angstrom": 1.179, "dopants": {"Ho": {"effective_coordination_number": 6.02, "oxygen_bond_angstrom": 2.27, "share_of_its_oxygens_on_Si": 0.42, "share_of_its_oxygens_on_Hf": 0.67}}, "Si_O_Si_bridges": 39, "oxygens_on_one_Si": 18, "O_O_bonds": 0}, "structure_from_the_learned_potentials": {"cell_angstrom": [10.5, 10.5, 31.0], "elements": "Si O O Si Si Si Si O O Si Si O Si O O O O O O Si O O Si O O O O Si O Si O Si O O O O O O Si O O O Si O Si O Si Si O Si O Si Si O O Si O O O O O O O Si O Si O O O O O O O O O Hf Hf Hf O O O Hf O Hf O Hf O Hf Hf Hf O O O Hf O O Hf Hf O O Hf Hf O O O Hf O O Hf O O Hf O O O O O Hf Hf O O Hf O O Hf O O Hf Hf O O O O O O O O O O O Hf O O O O O O Ho O Ho O Ho O Ho Ho Ho O Ho O O O Ho Ho O O O Ho O O Ho O O O Ho", "tags": "000110000011010101110110011001011111011101001111100011011110010010101010121212222212222122112112112121211122111211212122112212222111211211211122111111111111111111111111111111", "positions_angstrom": [[0.76, 0.581, 6.172], [4.452, 4.374, 8.338], [8.65, 3.185, 7.061], [5.404, 6.129, 11.563], [6.273, 4.733, 15.311], [4.683, 7.5, 6.871], [5.706, 1.906, 6.264], [0.191, 9.733, 6.879], [2.17, 0.05, 5.52], [8.631, 1.666, 6.472], [8.383, 6.542, 14.383], [7.327, 6.76, 9.538], [9.533, 9.768, 8.021], [4.644, 7.338, 10.646], [4.379, 6.017, 6.259], [8.933, 5.444, 11.41], [1.183, 1.844, 7.097], [0.554, 2.384, 13.952], [7.39, 5.226, 14.147], [2.184, 10.086, 11.727], [5.341, 3.475, 6.0], [5.24, 9.811, 9.61], [9.439, 3.966, 10.843], [3.704, 10.429, 7.775], [3.813, 7.754, 8.227], [4.027, 0.235, 15.323], [2.497, 3.698, 13.017], [9.352, 4.511, 7.665], [2.787, 3.875, 6.361], [3.846, 9.408, 14.432], [4.206, 8.718, 5.881], [9.753, 9.458, 11.146], [10.014, 9.922, 9.594], [5.449, 3.575, 14.534], [8.989, 8.03, 11.116], [7.759, 8.042, 14.108], [7.197, 1.58, 5.722], [6.751, 7.072, 11.948], [3.567, 3.49, 9.443], [8.384, 2.864, 11.281], [8.646, 0.603, 7.714], [3.386, 4.396, 10.748], [1.56, 3.396, 7.309], [2.054, 3.38, 8.854], [4.1, 8.521, 9.694], [6.068, 4.74, 11.18], [2.926, 5.067, 12.177], [1.313, 2.659, 12.534], [2.872, 9.403, 10.386], [7.62, 7.162, 8.02], [9.89, 1.242, 5.479], [4.726, 0.668, 8.805], [8.06, 6.709, 10.988], [6.012, 0.888, 13.085], [8.622, 8.436, 8.017], [0.292, 9.752, 16.449], [9.863, 6.33, 13.934], [4.079, 1.909, 9.729], [8.86, 10.336, 12.185], [9.582, 4.357, 9.261], [0.354, 4.46, 7.03], [6.942, 3.9, 16.566], [4.675, 0.869, 5.545], [4.265, 4.461, 6.714], [3.077, 9.567, 12.981], [3.661, 10.243, 6.149], [4.303, 5.809, 12.73], [8.454, 5.859, 7.436], [1.868, 1.199, 11.875], [5.608, 1.663, 7.882], [0.395, 3.456, 11.446], [6.298, 7.531, 7.133], [1.64, 6.078, 15.489], [6.546, 1.488, 25.519], [4.833, 8.511, 21.791], [5.108, 1.487, 23.993], [6.124, 5.14, 20.175], [10.364, 4.982, 23.989], [6.221, 10.236, 23.706], [8.991, 4.981, 25.457], [3.695, 6.742, 23.514], [10.358, 1.487, 23.99], [10.136, 7.116, 19.586], [5.106, 8.488, 23.999], [3.693, 10.24, 23.511], [7.694, 10.236, 25.091], [8.953, 3.227, 23.506], [3.494, 6.737, 21.387], [7.696, 6.735, 25.091], [7.697, 3.232, 25.089], [7.666, 5.498, 18.651], [10.18, 8.502, 17.347], [3.735, 8.492, 25.471], [8.252, 3.608, 18.08], [5.029, 5.034, 21.881], [8.946, 6.737, 23.506], [1.102, 8.712, 19.339], [8.989, 10.389, 21.336], [1.294, 8.487, 25.518], [7.472, 3.585, 20.192], [2.444, 6.737, 25.096], [9.105, 3.034, 21.324], [6.23, 3.235, 23.698], [10.317, 1.457, 21.827], [1.599, 2.396, 17.295], [0.864, 1.451, 18.911], [0.98, 3.235, 23.698], [6.552, 4.983, 25.519], [3.457, 3.032, 18.078], [9.829, 2.735, 19.386], [5.032, 8.352, 17.313], [2.446, 3.235, 25.092], [4.843, 3.568, 19.582], [9.81, 4.73, 17.245], [0.973, 6.737, 23.705], [2.292, 2.6, 19.725], [0.971, 10.238, 23.705], [9.165, 6.748, 21.345], [2.442, 10.238, 25.095], [8.987, 8.487, 25.461], [7.447, 1.727, 18.193], [3.595, 10.088, 21.281], [3.737, 1.487, 25.467], [3.702, 3.233, 23.51], [6.557, 8.117, 15.972], [6.222, 6.738, 23.708], [1.3, 4.984, 25.518], [10.358, 8.488, 23.991], [5.113, 4.984, 23.994], [2.268, 8.3, 21.048], [9.836, 4.922, 21.797], [7.265, 6.762, 20.898], [8.943, 10.238, 23.504], [4.699, 6.507, 19.693], [4.579, 1.386, 21.724], [6.547, 8.486, 25.521], [7.564, 8.112, 17.975], [4.737, 10.148, 19.598], [1.294, 1.49, 25.52], [2.298, 5.264, 21.306], [9.107, 6.672, 17.794], [2.084, 0.03, 19.943], [3.74, 4.986, 25.463], [8.987, 1.482, 25.464], [4.606, 1.576, 17.497], [7.046, 10.066, 16.065], [1.446, 10.234, 17.525], [3.37, 3.44, 21.374], [2.934, 8.379, 15.282], [6.732, 3.024, 12.622], [10.039, 10.33, 19.519], [1.074, 4.104, 15.845], [5.538, 6.111, 15.818], [6.74, 9.437, 12.67], [5.996, 1.518, 15.414], [8.291, 10.236, 17.923], [7.91, 2.123, 14.431], [9.509, 0.858, 14.196], [8.203, 6.706, 16.016], [0.395, 9.456, 14.884], [9.791, 0.557, 16.528], [3.67, 10.028, 17.472], [5.993, 8.324, 19.555], [5.305, 8.715, 14.234], [1.818, 6.19, 12.223], [3.12, 4.529, 16.932], [6.168, 1.494, 20.02], [7.443, 9.939, 20.101], [0.736, 9.306, 11.858], [1.199, 7.447, 13.88], [2.479, 7.94, 18.257], [7.763, 1.508, 21.58], [9.886, 8.564, 21.852], [3.432, 6.678, 16.66]]}, "structure_after_r2SCAN": {"cell_angstrom": [10.5, 10.5, 31.0], "elements": "Si O O Si Si Si Si O O Si Si O Si O O O O O O Si O O Si O O O O Si O Si O Si O O O O O O Si O O O Si O Si O Si Si O Si O Si Si O O Si O O O O O O O Si O Si O O O O O O O O O Hf Hf Hf O O O Hf O Hf O Hf O Hf Hf Hf O O O Hf O O Hf Hf O O Hf Hf O O O Hf O O Hf O O Hf O O O O O Hf Hf O O Hf O O Hf O O Hf Hf O O O O O O O O O O O Hf O O O O O O Ho O Ho O Ho O Ho Ho Ho O Ho O O O Ho Ho O O O Ho O O Ho O O O Ho", "tags": "000110000011010101110110011001011111011101001111100011011110010010101010121212222212222122112112112121211122111211212122112212222111211211211122111111111111111111111111111111", "positions_angstrom": [[0.76, 0.581, 6.172], [4.452, 4.374, 8.338], [8.65, 3.185, 7.061], [5.356, 6.162, 11.508], [5.954, 4.762, 15.166], [4.683, 7.5, 6.871], [5.706, 1.906, 6.264], [0.191, 9.733, 6.879], [2.17, 0.05, 5.52], [8.631, 1.666, 6.472], [8.38, 6.112, 14.135], [7.275, 6.776, 9.516], [9.533, 9.768, 8.021], [4.534, 7.331, 10.638], [4.379, 6.017, 6.259], [8.993, 5.609, 11.34], [1.183, 1.844, 7.097], [0.38, 2.388, 13.638], [7.118, 5.061, 13.888], [2.161, 10.039, 11.535], [5.341, 3.475, 6.0], [5.225, 9.812, 9.614], [9.523, 4.088, 10.868], [3.704, 10.429, 7.775], [3.813, 7.754, 8.227], [4.174, 0.041, 14.905], [2.512, 3.535, 12.956], [9.352, 4.511, 7.665], [2.787, 3.875, 6.361], [3.904, 9.218, 14.031], [4.206, 8.718, 5.881], [9.806, 9.52, 11.087], [10.079, 9.953, 9.544], [5.288, 3.446, 14.481], [8.847, 8.203, 11.081], [8.115, 7.682, 13.809], [7.197, 1.58, 5.722], [6.683, 7.115, 11.88], [3.562, 3.502, 9.436], [8.536, 3.047, 11.573], [8.646, 0.603, 7.714], [3.352, 4.43, 10.734], [1.56, 3.396, 7.309], [2.054, 3.38, 8.854], [4.077, 8.532, 9.66], [6.055, 4.779, 11.083], [2.933, 4.974, 12.23], [1.289, 2.582, 12.33], [2.777, 9.399, 10.157], [7.62, 7.162, 8.02], [9.89, 1.242, 5.479], [4.726, 0.668, 8.805], [8.008, 6.811, 10.953], [6.874, 1.11, 13.183], [8.622, 8.436, 8.017], [0.237, 9.872, 15.867], [9.87, 5.645, 13.876], [4.085, 1.923, 9.733], [9.012, 10.483, 12.081], [9.582, 4.357, 9.261], [0.354, 4.46, 7.03], [6.336, 4.343, 16.719], [4.675, 0.869, 5.545], [4.265, 4.461, 6.714], [3.242, 9.633, 12.621], [3.661, 10.243, 6.149], [4.32, 5.727, 12.698], [8.454, 5.859, 7.436], [1.791, 1.139, 11.654], [5.608, 1.663, 7.882], [0.527, 3.556, 11.269], [6.298, 7.531, 7.133], [0.97, 6.461, 15.874], [6.356, 1.428, 24.648], [4.736, 8.425, 20.945], [4.918, 1.426, 23.122], [6.013, 5.066, 19.176], [10.174, 4.922, 23.118], [6.03, 10.175, 22.836], [8.801, 4.921, 24.586], [3.504, 6.682, 22.643], [10.168, 1.426, 23.119], [10.331, 7.077, 18.846], [4.916, 8.428, 23.128], [3.502, 10.18, 22.64], [7.503, 10.175, 24.22], [8.762, 3.166, 22.635], [3.403, 6.693, 20.486], [7.506, 6.674, 24.221], [7.507, 3.171, 24.218], [8.458, 5.374, 18.39], [10.052, 8.606, 16.632], [3.545, 8.432, 24.6], [8.198, 3.382, 17.137], [4.898, 5.036, 20.949], [8.756, 6.676, 22.636], [0.991, 8.783, 18.864], [8.826, 10.345, 20.555], [1.104, 8.427, 24.647], [7.219, 3.425, 19.209], [2.253, 6.676, 24.225], [8.86, 2.993, 20.447], [6.039, 3.175, 22.827], [10.111, 1.447, 20.988], [1.539, 2.42, 16.461], [0.728, 1.463, 18.08], [0.79, 3.174, 22.827], [6.362, 4.922, 24.648], [3.294, 3.085, 17.284], [9.596, 2.567, 18.549], [5.084, 8.462, 16.763], [2.255, 3.174, 24.222], [4.615, 3.5, 18.844], [9.833, 4.423, 16.451], [0.782, 6.676, 22.834], [2.06, 2.712, 18.881], [0.78, 10.177, 22.834], [8.992, 6.559, 20.311], [2.251, 10.177, 24.224], [8.797, 8.426, 24.591], [7.191, 1.498, 17.29], [3.482, 10.07, 20.537], [3.546, 1.427, 24.597], [3.512, 3.173, 22.639], [6.614, 7.903, 15.601], [6.031, 6.677, 22.837], [1.11, 4.924, 24.648], [10.167, 8.427, 23.12], [4.922, 4.924, 23.124], [2.141, 8.347, 20.5], [9.687, 4.829, 20.99], [7.023, 6.656, 20.051], [8.753, 10.177, 22.634], [4.566, 6.432, 18.67], [4.433, 1.388, 20.931], [6.357, 8.425, 24.65], [7.621, 7.938, 17.403], [4.674, 10.119, 18.928], [1.104, 1.43, 24.649], [2.183, 5.271, 20.365], [9.605, 6.436, 17.028], [1.992, 0.147, 19.294], [3.55, 4.925, 24.592], [8.796, 1.421, 24.593], [4.483, 1.556, 16.982], [7.359, 9.852, 15.191], [1.445, 10.256, 16.871], [3.208, 3.425, 20.523], [2.879, 8.192, 14.764], [6.726, 3.314, 12.625], [9.957, 10.291, 18.801], [1.029, 4.166, 15.124], [5.294, 6.231, 15.339], [7.09, 9.414, 12.821], [6.036, 1.442, 15.308], [8.27, 10.062, 17.291], [8.006, 2.755, 15.152], [9.097, 1.205, 14.021], [8.028, 6.278, 15.719], [0.3, 9.635, 14.304], [9.808, 0.711, 16.135], [3.594, 10.04, 17.006], [5.934, 8.287, 18.907], [5.365, 8.553, 13.806], [1.788, 6.038, 12.557], [3.038, 4.618, 16.113], [5.968, 1.5, 19.196], [7.321, 9.923, 19.304], [0.78, 9.164, 11.72], [0.863, 7.445, 13.896], [2.516, 8.117, 17.871], [7.557, 1.475, 20.765], [9.668, 8.466, 20.94], [3.299, 6.746, 16.429]]}, "notes_on_the_results": {"known_limit": "Where our DFT code holds a lanthanide's 4f shell in the core, it uses pslibrary's PAW files with an added f projector. That projector was set by agreement with VASP, so a repeat in VASP isn't wholly independent. "}, "run_times": ["melt and quench of 2 cells with the learned potential PET-MAD, 64 runs (174 atoms): 2,765 to 5,926 s each on 4 vCPUs (AMD EPYC, Intel Xeon).", "r²SCAN relaxation in our DFT code, 128 runs (174 atoms): 174 to 1,104 s each on 16 vCPUs (AMD EPYC, Intel Xeon).", "HSE06 single point in our DFT code, 4 runs (174 atoms): 585 to 1,023 s each on 16 vCPUs (AMD EPYC, Intel Xeon)."]}